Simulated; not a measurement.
{"what": "the O 1s and Si 2p XPS lines at a defect", "defect": "interstitial H", "place": "2.5 Å into the amorphous SiO₂ from interface 2, amorphous HfO₂ over amorphous SiO₂", "stack": "amorphous HfO₂ on amorphous SiO₂", "series": ["XPS lines: interstitial H in a stack of amorphous HfO₂ on amorphous SiO₂, by its depth at interface 2, amorphous HfO₂ over amorphous SiO₂"], "model": "The clean cell has 225 atoms and is 11.0 × 11.0 Å in the plane. It repeats 12 Å of amorphous HfO₂ and 12 Å of amorphous SiO₂, with no vacuum. The periodic stack has 12 Å of amorphous HfO₂ and 12 Å of amorphous SiO₂, with two abrupt interfaces and no hydrogen. Both glasses were melted and quenched together, with walls to keep their cations from mixing, on the learned potential NEP89, and then annealed on the learned potential PET-MAD, while a restraint kept the layers from polarising along the normal. This one was chosen from 12 that r²SCAN relaxed, by their energies, gaps, built-in fields and odd coordinations. r²SCAN aged it by keeping whichever of 441 local disturbances lowered it, and relaxed its atoms and its period at a fixed area. It is one model of many possible local structures.", "method": "XPS binding energies by ΔSCF in VASP 6.6.1, with plane waves to 420 eV and PAW potentials, in the screened hybrid HSE06, the meta-GGA r²SCAN and the GGA PBEsol, each self-consistent. A binding energy is the total energy with one core electron taken from one atom, less the ground state's, with the atoms held. The valence electrons relax about the hole. The hole is spherical and has no spin, and the other core electrons are frozen, so there are no multiplets, spin–orbit splittings, satellites or widths. The structures were relaxed beforehand in our DFT code's HSE06. The runs have the one k-point (¼, ¼, ¼). The electron leaves the cell, and the hole's periodic images are removed by this study's own solution of Komsa and Pasquarello's model, with the layers' calculated optical permittivities. That leaves a lone hole at its nearest interface, with the thick layer on each side going on for ever, and with any layer of under 8.5 Å between them as it is. No layer has free carriers. The defect has the lowest form that a search found near its site, from starts that were built by rule or proposed by learned potentials. It's named as it was built, and its bonds show what it became. Only a few of the added and near atoms have a hole. Most near ones were picked for a bond to an added atom or for the largest change of their potential in our DFT code, so they aren't typical. Each charge has the spin that a search for lower electronic states found in our DFT code, and keeps it with the hole. Of the charges that stayed at the defect, those given are up to three that HSE06 has lowest as the Fermi level crosses the gap of amorphous HfO₂, with the one at its top, and the neutral one of a bare O vacancy. None under −4 was tried, and those over +4 only for some impurities and added protons. The defect's own images are removed by that model too, with static permittivities, and its cell is lined up with the clean stack at the far atoms. The PAW files are H, Hf_sv_GW, O and Si_GW. VASP's warning from BRMIX comes once, as a charged cell's run starts from neutral atoms' densities, and is harmless there. Where mixing didn't settle, a run went on by direct minimisation, and any error from FEXCP is that first try's.", "known_errors": "Against measurements, this study's HSE06 values (r²SCAN's at metals) were off on average by 0.32 eV (28.4%) in 55 shifts of atoms at interfaces or defects (with the right sign in 50 of the 51 of 0.3 eV or more), 0.33 eV (12.1%) in 16 shifts between layers (with the right sign in 16 of the 16 of 0.3 eV or more) and 0.42 eV (42% of a typical shift of 1 eV) in 38 lines counted from another element's or from a metal's Fermi level. Our marks are 25% with nine right signs in ten for each of the first two groups, and 0.5 eV for the third. By those, the first misses. Without GeO₂'s values, whose miss led us to change Ge's PAW file, the first group was 0.29 eV (26.6%) off, and the first misses. 49 more measured values have no calculated one. A measured peak's assignment to a bonding is itself often inferred, and some were measured on another shell, as Ga's and Ge's 3d. Of the shifts in the first two groups, O's 12 were 0.50 eV (32.1%) off; Si's 36 were 0.20 eV (10.8%) off. As a test of the frozen core, HSE06's shifts between gas molecules were set against all-electron ΔSCF in PySCF: O 1s was, on average over 15 shifts, 0.02 eV (1%) off; Si 2p was, on average over 5 shifts, 0.26 eV (12%) too large. In r²SCAN, a cell of twice the area moved six shifts in three clean stacks by up to 0.04 eV (4% of a shift of 1 eV), and a 4 × 4 mesh of k-points by up to 0.01. A shift between two layers includes this model's interface dipole. Its error can only be judged from the band offsets, which have the functional's own error too. In our DFT code's HSE06 its barrier for holes from amorphous HfO₂ into amorphous SiO₂, as a mean over its interfaces, is 0.37 eV (36%) under the median of 2 laboratories' measurements. Over this study's defects the size checks average 0.02, 0.03 and 0.07 eV at charges 0, ±1 and ±2 (about 9, 3 and 6% of the initial-state changes), though far-reaching forms have none. At ±3 and ±4, where few have one, the correction for the defect's images averages 0.4 eV (25%). No higher charge has one, so those are the least sure. ", "notes": ["With the defect in charge +1, Si150 lies 1.3 Å from its own site in the clean stack; 6 bonds beyond the defect's own atoms have formed or broken, so the changes include a rearrangement of the stack."], "conventions": "A shift is positive where the binding energy is higher, and counts from a layer's mean line in the clean stack: O 1s from that of the amorphous HfO₂ and Si 2p from that of the amorphous SiO₂. A mean line is that of the layer's regular inner atoms, with their mean initial state and the mean screening of up to three of them. A shift's initial-state part is that of the core's Kohn–Sham level in the ground state, and its final-state part is the rest, which comes from how the hole is screened. Each binding energy is calculated as a difference from the same line in a gas, and put on an absolute scale by the measured O 1s at 539.9 eV in H₂O (as given in Huang, J. Chem. Theory Comput., 20, 7990, 2024) and Si 2p at 107.3 eV in SiH₄ (as given in Ozaki, arXiv:1607.05544, 2016). A shift uses no measured value. The valence edge of amorphous HfO₂ is its bulk's, at the layer's middle in the clean stack, in each functional's own bands, and a crystal's includes spin–orbit coupling. Its distance from this cell's last filled level is our DFT code's, with r²SCAN's for PBEsol. A measurement from the Fermi level is higher by that level's height over the edge. An IAO charge is an atom's charge in our DFT code's intrinsic atomic orbitals, in HSE06, without the hole. Atoms keep their numbers in the clean stack. A depth counts from the plane that divides two layers, which an interface's own atoms can lie on either side of. Interface 1 is amorphous HfO₂ under amorphous SiO₂. Interface 2 is amorphous HfO₂ over amorphous SiO₂. Added atoms follow the last. A change is an atom's binding energy with the defect, less its own in the clean stack. Places in Å count from the defect's centre, with z across the layers. A size check is what a cell of twice the area, relaxed again, would add to a line's initial-state part, going by the potential at that atom in our DFT code's HSE06. The values don't include it.", "mean_lines_of_the_clean_stack": [{"line": "O 1s", "layer": "amorphous HfO₂", "inner_atoms": 38, "of_which_a_hole_counts_in_the_mean": 3, "shift_eV": "the zero", "O 1s binding energy from the valence edge of amorphous HfO₂, eV": {"HSE06": 527.54, "r²SCAN": 528.27, "PBEsol": 528.68}, "standard_deviation_of_their_initial_state_shifts_in_PBEsol_eV": 0.28, "slope_of_the_layer's_initial_state_shifts_along_z_in_PBEsol_eV_per_nm": -0.24, "part of the line that is screening by the other layers, in the continuum model, eV": 0.06}, {"line": "Si 2p", "layer": "amorphous SiO₂", "inner_atoms": 16, "of_which_a_hole_counts_in_the_mean": 3, "shift_eV": "the zero", "Si 2p binding energy from the valence edge of amorphous HfO₂, eV": {"HSE06": 100.16, "r²SCAN": 100.88, "PBEsol": 100.97}, "standard_deviation_of_their_initial_state_shifts_in_PBEsol_eV": 0.2, "slope_of_the_layer's_initial_state_shifts_along_z_in_PBEsol_eV_per_nm": -0.17, "part of the line that is screening by the other layers, in the continuum model, eV": -0.11}, {"line": "O 1s", "layer": "amorphous SiO₂", "inner_atoms": 34, "of_which_a_hole_counts_in_the_mean": 3, "shift_eV": {"HSE06": 1.75, "r²SCAN": 1.81, "PBEsol": 1.71}, "O 1s binding energy from the valence edge of amorphous HfO₂, eV": {"HSE06": 529.28, "r²SCAN": 530.08, "PBEsol": 530.39}, "standard_deviation_of_their_initial_state_shifts_in_PBEsol_eV": 0.18, "slope_of_the_layer's_initial_state_shifts_along_z_in_PBEsol_eV_per_nm": -0.17, "part of the line that is screening by the other layers, in the continuum model, eV": -0.1}], "the_same_atoms_in_the_clean_stack": [{"atom": "O62", "place": "1.4 Å into the amorphous SiO₂ from interface 2", "bonds_angstrom": {"Si132": 1.7, "Si150": 1.712, "Hf21": 2.329}, "bond_angles_degrees": [90, 122, 125], "iao_charge": -0.88, "O 1s shift, eV": {"HSE06": 2.16, "r²SCAN": 2.19, "PBEsol": 2.04}, "parts_of_PBEsol's_shift_eV": {"initial_state": 1.1, "final_state": 0.94}}, {"atom": "Si150", "place": "0.8 Å into the amorphous SiO₂ from interface 2", "bonds_angstrom": {"O216": 1.588, "O96": 1.592, "O208": 1.624, "O62": 1.712}, "iao_charge": 1.74, "Si 2p shift, eV": {"HSE06": -0.38, "r²SCAN": -0.41, "PBEsol": -0.42}, "parts_of_PBEsol's_shift_eV": {"initial_state": -0.01, "final_state": -0.41}}, {"atom": "Si132", "place": "1.7 Å into the amorphous SiO₂ from interface 2", "bonds_angstrom": {"O75": 1.589, "O199": 1.607, "O118": 1.637, "O62": 1.7}, "iao_charge": 1.8, "Si 2p shift, eV": {"HSE06": -0.09, "r²SCAN": -0.11, "PBEsol": -0.13}, "parts_of_PBEsol's_shift_eV": {"initial_state": 0.15, "final_state": -0.28}}], "with_the_defect": [{"charge": "+1", "net_spin_moment_mu_B": 0, "Fermi levels at which our DFT code's HSE06 has it lowest of the charges that stayed at the defect, in eV over the valence edge of amorphous HfO₂ where that layer comes nearest, in a gap of 5.55 eV": [0.0, 3.68], "place": "2.3 Å into the amorphous SiO₂ from interface 2", "new_bonds_angstrom": {"Hf16–O225": 2.73, "Hf22–O216": 2.05, "O59–Si150": 1.71, "O62–H226": 0.97}, "broken_bonds_angstrom": {"Hf2–O89": 2.91, "Hf28–O216": 3.2, "O62–Si150": 3.52}, "atoms_with_a_hole": [{"atom": "O62", "which": "bonded to the added H", "place": "1.8 Å into the amorphous SiO₂ from interface 2", "bonds_angstrom": {"H226": 0.965, "Si132": 1.709, "Hf21": 2.242}, "bond_angles_degrees": [113, 114, 123], "iao_charge": -0.78, "O 1s shift, eV": {"HSE06": 3.59, "r²SCAN": 3.6, "PBEsol": 3.36}, "parts_of_PBEsol's_shift_eV": {"initial_state": 1.86, "final_state": 1.5}, "change_eV": {"HSE06": 1.43, "r²SCAN": 1.41, "PBEsol": 1.32}, "parts_of_PBEsol's_change_eV": {"initial_state": 0.76, "final_state": 0.56}, "size_check_eV": 0.05}, {"atom": "Si150", "which": "3.1 Å from the defect's centre", "place": "0.4 Å into the amorphous SiO₂ from interface 2", "bonds_angstrom": {"O216": 1.577, "O96": 1.589, "O208": 1.628, "O59": 1.707}, "iao_charge": 1.73, "Si 2p shift, eV": {"HSE06": 0.03, "r²SCAN": -0.01, "PBEsol": -0.05}, "parts_of_PBEsol's_shift_eV": {"initial_state": 0.37, "final_state": -0.42}, "change_eV": {"HSE06": 0.41, "r²SCAN": 0.4, "PBEsol": 0.37}, "parts_of_PBEsol's_change_eV": {"initial_state": 0.38, "final_state": -0.01}, "size_check_eV": -0.07}, {"atom": "Si132", "which": "2.3 Å from the defect's centre", "place": "1.8 Å into the amorphous SiO₂ from interface 2", "bonds_angstrom": {"O75": 1.591, "O199": 1.595, "O118": 1.627, "O62": 1.709}, "iao_charge": 1.81, "Si 2p shift, eV": {"HSE06": 0.42, "r²SCAN": 0.38, "PBEsol": 0.34}, "parts_of_PBEsol's_shift_eV": {"initial_state": 0.56, "final_state": -0.22}, "change_eV": {"HSE06": 0.51, "r²SCAN": 0.49, "PBEsol": 0.47}, "parts_of_PBEsol's_change_eV": {"initial_state": 0.41, "final_state": 0.06}, "size_check_eV": 0.07}], "near_atoms_angstrom": {"H226": [0.0, 0.0, 0.0], "O62": [-0.15, 0.77, 0.56], "Si132": [-1.75, 1.38, 0.5], "O208": [0.87, -1.31, 1.71], "O199": [-2.29, 0.89, -0.93], "O87": [1.28, -1.58, -1.8], "Hf21": [1.06, 0.76, 2.45], "O96": [-1.3, -2.74, 0.74], "Si150": [-0.25, -2.48, 1.9], "O75": [-2.55, 0.78, 1.73], "O118": [-1.5, 2.98, 0.56], "O158": [-1.11, -2.37, -2.24], "O60": [3.14, -1.57, 0.16], "O85": [0.64, 2.84, 2.1], "Si130": [2.42, -2.43, -1.03], "Si147": [0.25, -2.04, -3.0], "O170": [3.01, 0.2, 2.17]}, "PBEsol's initial-state changes of the near atoms' lines, with no hole, eV": {"O62 1s": 0.76, "Si132 2p": 0.41, "O208 1s": 0.3, "O199 1s": 0.41, "O87 1s": 0.55, "Hf21 4f": 0.19, "O96 1s": 0.5, "Si150 2p": 0.38, "O75 1s": 0.6, "O118 1s": 0.27, "O158 1s": 0.46, "O60 1s": 0.46, "O85 1s": 0.32, "Si130 2p": 0.59, "Si147 2p": 0.45, "O170 1s": 0.29}}, {"charge": "−1", "net_spin_moment_mu_B": 0, "Fermi levels at which our DFT code's HSE06 has it lowest of the charges that stayed at the defect, in eV over the valence edge of amorphous HfO₂ where that layer comes nearest, in a gap of 5.55 eV": [3.69, 5.55], "place": "2.3 Å into the amorphous SiO₂ from interface 2", "new_bonds_angstrom": {"Hf39–O105": 2.63, "Si150–H226": 1.46}, "broken_bonds_angstrom": {"Hf28–O89": 3.12, "O62–Si150": 2.73}, "atoms_with_a_hole": [{"atom": "O62", "which": "2.4 Å from the defect's centre", "place": "1.5 Å into the amorphous SiO₂ from interface 2", "bonds_angstrom": {"Si132": 1.625, "Hf21": 1.97}, "bond_angles_degrees": [132], "iao_charge": -0.85, "O 1s shift, eV": {"HSE06": -0.18, "r²SCAN": -0.12, "PBEsol": -0.14}, "parts_of_PBEsol's_shift_eV": {"initial_state": -0.86, "final_state": 0.72}, "change_eV": {"HSE06": -2.34, "r²SCAN": -2.31, "PBEsol": -2.18}, "parts_of_PBEsol's_change_eV": {"initial_state": -1.96, "final_state": -0.22}}, {"atom": "Si150", "which": "bonded to the added H", "place": "1.0 Å into the amorphous SiO₂ from interface 2", "bonds_angstrom": {"H226": 1.455, "O216": 1.603, "O96": 1.631, "O208": 1.644}, "iao_charge": 1.49, "Si 2p shift, eV": {"HSE06": -1.78, "r²SCAN": -1.78, "PBEsol": -1.71}, "parts_of_PBEsol's_shift_eV": {"initial_state": -1.25, "final_state": -0.46}, "change_eV": {"HSE06": -1.4, "r²SCAN": -1.37, "PBEsol": -1.29}, "parts_of_PBEsol's_change_eV": {"initial_state": -1.24, "final_state": -0.05}}, {"atom": "Si132", "which": "2.8 Å from the defect's centre", "place": "1.8 Å into the amorphous SiO₂ from interface 2", "bonds_angstrom": {"O75": 1.607, "O62": 1.625, "O199": 1.631, "O118": 1.649}, "iao_charge": 1.78, "Si 2p shift, eV": {"HSE06": -1.06, "r²SCAN": -1.05, "PBEsol": -1.0}, "parts_of_PBEsol's_shift_eV": {"initial_state": -0.71, "final_state": -0.29}, "change_eV": {"HSE06": -0.97, "r²SCAN": -0.94, "PBEsol": -0.88}, "parts_of_PBEsol's_change_eV": {"initial_state": -0.86, "final_state": -0.02}}], "near_atoms_angstrom": {"H226": [0.0, 0.0, 0.0], "Si150": [0.32, -0.59, 1.29], "O62": [0.85, 2.04, 0.83], "O96": [-0.1, -2.16, 1.12], "O208": [1.88, -0.32, 1.74], "O158": [-0.01, -1.32, -2.24], "O216": [-0.47, -0.06, 2.57], "O199": [-1.15, 2.24, -0.95], "O159": [-2.24, -0.14, -1.67], "Si132": [-0.6, 2.71, 0.51], "Si135": [-1.57, -1.56, -2.04], "O87": [2.41, -0.47, -1.88], "Si127": [-1.65, -2.56, 0.74], "Si133": [-2.23, 1.46, -1.86], "O75": [-1.66, 2.3, 1.64], "O169": [-2.7, -1.46, 1.24], "O117": [-1.78, -2.66, -0.87]}, "PBEsol's initial-state changes of the near atoms' lines, with no hole, eV": {"Si150 2p": -1.24, "O62 1s": -1.96, "O96 1s": -0.79, "O208 1s": -0.58, "O158 1s": -0.15, "O216 1s": -0.4, "O199 1s": -0.47, "O159 1s": -0.23, "Si132 2p": -0.86, "Si135 2p": -0.13, "O87 1s": -0.23, "Si127 2p": -0.38, "Si133 2p": -0.27, "O75 1s": -0.42, "O169 1s": -0.17, "O117 1s": -0.13}}], "agreement_of_the_functionals_on_the_changes": {"margin": 0.1, "all methods": {"on_each_atom's_sign": {"agree": 6, "disagree": 0}, "on_each_pair's_order": {"agree": 14, "disagree": 0, "too_close_to_tell": 1}}, "r²SCAN against HSE06": {"on_each_atom's_sign": {"agree": 6, "disagree": 0}, "on_each_pair's_order": {"agree": 14, "disagree": 0, "too_close_to_tell": 1}, "mean_difference": 0.00667, "mean_absolute_difference_as_percent_of_the_mean_size": 2.0, "mean_absolute_difference_in_changes_between_atoms_as_percent_of_their_mean_size": 1.7}, "PBEsol against HSE06": {"on_each_atom's_sign": {"agree": 6, "disagree": 0}, "on_each_pair's_order": {"agree": 14, "disagree": 0, "too_close_to_tell": 1}, "mean_difference": 0.0283, "mean_absolute_difference_as_percent_of_the_mean_size": 7.8, "mean_absolute_difference_in_changes_between_atoms_as_percent_of_their_mean_size": 7.4}}, "median minutes for one hole on 32 CPUs, with each functional starting from the last one's orbitals": {"PBEsol": 5.2, "r²SCAN": 5.4, "HSE06": 33.3}, "run_times": ["single points of the ground state in VASP, in PBEsol, then r²SCAN, then HSE06, 3 runs (225 to 226 atoms): 2,143 to 3,389 s each on 32 vCPUs (AMD EPYC).", "single points with a core hole in VASP, in PBEsol, then r²SCAN, then HSE06, 18 runs (225 to 226 atoms): 1,046 to 3,294 s each on 32 vCPUs (AMD EPYC, Intel Xeon)."]}